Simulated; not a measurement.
{"formula": "Cs2Li2HfSe4", "space_group": "C222", "property": "refractive index and optical absorption", "method": {"name": "r²SCAN+rVV10 by independent particles, moved to HSE06's gap, without excitons, local fields, phonons or spin–orbit coupling", "program": "dft", "known_error": "In our tests on 54 crystals with direct gaps over 1.2 eV, it missed the refractive index measured below the gap by 3% on average, while Abbe numbers were about a quarter too high, and absorption near the edge was often only half the measured."}, "notes": ["The onsets share the error of HSE06's gap. In our tests on 150 semiconductors to which it gave 1 to 4 eV, HSE06 missed the measured gap by 0.3 eV on average, and was up to about 1 eV too narrow in ionic ones.", "Coordinates of k are in the reciprocal axes of the conventional cell.", "The remaining notes are on the crystal's structure and ground state.", "The gap in r²SCAN+rVV10 is typically 20 to 30% too narrow, by our tests."], "values": {"refractive_index_at_long_wavelengths": 2.06, "electronic_permittivity": 4.24, "refractive_index_at_589_nm": 2.15, "refractive_index_at_589_nm_by_polarisation": {"along a": 2.15, "along b": 2.14, "along c": 2.15}, "birefringence_at_long_wavelengths": 0.011, "birefringence_at_589_nm": 0.01, "abbe_number": 16, "onset_of_direct_absorption_at_1_per_μm_eV": 3.98, "onset_above_band_gap_eV": 0.57, "onset_of_direct_absorption_at_10_per_μm_eV": 4.15, "direct_absorption_at_589_nm_per_μm": 0, "efficiency_of_an_ideal_solar_cell_0.5_μm_thick_by_direct_absorption_percent": 0.2}, "structure": {"cell": {"a": 6.3, "b": 14.085, "c": 6.292}, "sites": [["Cs", "4k", 0.25, 0.25, 0.269], ["Li", "2a", 0, 0, 0], ["Li", "2c", 0.5, 0, 0.5], ["Hf", "2b", 0, 0.5, 0], ["Se", "8l", 0.2341, 0.4021, 0.767]], "relaxed_in": "r²SCAN+rVV10", "starting_structure": "a calculated one, made by putting other elements into a structure from the Materials Project or the Crystallography Open Database and relaxing it with the learned potential PET-OMat"}, "ground_state": {"method": "r²SCAN+rVV10", "program": "dft", "energy_above_hull_meV_per_atom": 16, "magnetic_order": "none"}, "notes_on_the_results": {"notes": ["Every transition is moved up by 0.52 eV, which makes the least direct gap 3.74 eV, as in HSE06. The band gap in HSE06 is 3.41 eV, and without phonons nothing is absorbed between the two.", "The transition across r²SCAN+rVV10's least direct gap, at the zone-boundary point k = (0, 0, 0.5), is weak: its Kane energy 2|p|²/m is 0.37 eV, as a mean over polarisations (1.1 along a, 0.00 along b and 0.00 along c). The first transition at that point whose mean Kane energy is 1 eV or more lies 1.16 eV higher.", "Some polarisation reaches 1 per μm at 3.78 eV, and at 4.12 eV all of them do, a spread of 0.35 eV. By axis, it is first reached at 3.78 eV along a, 4.12 eV along b and 4.11 eV along c.", "Up to 11 eV, the mean ε₂, smoothed by 0.1 eV, has peaks of 6.7 at 4.8 eV and 6.7 at 7.3 eV."]}, "run_times": {"this_property": ["HSE06 single point with band energies (9 atoms, 36 k-points, bands at 5 k-points): 33 s on 16 vCPUs (AMD EPYC).", "r²SCAN+rVV10 single point with independent-particle optics (9 atoms, 64 k-points, 32-point k-mesh for the optics, 111 bands, k·p interpolation between the k-points): 68 s on 4 vCPUs (AMD EPYC).", "r²SCAN+rVV10 single point with independent-particle optics (9 atoms, 64 k-points, 1 k-point for the optics, 26 empty bands): 37 s on 4 vCPUs (AMD EPYC).", "Together these used 16 vCPU-minutes."]}}